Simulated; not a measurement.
{"formula": "V2CrCo3Ga2", "space_group": "Pn-3m", "property": "optical response and colour of a metal", "method": {"name": "r²SCAN", "program": "dft", "known_error": "In our tests on 21 metals, its reflectance near 633 nm missed the measured one by 4 percentage points in the median, but by 19 to 28 in copper, TiN and AuAl₂, and in an earlier test by 38 in VN."}, "notes": ["The spectrum is that of independent particles, without local fields or spin–orbit coupling. The free electrons' damping isn't calculated, but taken as 0.1 eV. The transitions between bands are smeared by 0.1 eV, and their lifetimes, which would smooth peaks and dips, are left out.", "A reflectance is a flat surface's at normal incidence, and the colour is that of its mirror reflection in daylight. They and ε are means over polarisations. The film is free-standing and has that mean ε, and the sunlight is AM1.5G. The sphere is far smaller than the wavelength, and a value for a range is a mean over photon energy.", "These are the figures of the magnetic order that is given, and can change much with that order. The plasma energy and colour can be far off if the moments are false.", "The lowest plasmon is taken as the first energy at which ε₁ rises through zero with an ε₂ under 2, or under 5 if that zero is sharp. The strongest peak of energy loss can lie far higher. Over 8 eV ε₁ often grazes zero, so the plasmon can be many eV wide, and another zero could have counted. Its energy hasn't been tested against measurement.", "The remaining notes are on the crystal's structure and ground state.", "r²SCAN puts the magnetic metals Cr, Fe and Co too low in energy beside many of their compounds, so one that has been made can seem unstable, most of all where that element is among its competing phases.", "r²SCAN can give a metal moments that are too large, or that the real one lacks, and can choose the wrong order."], "values": {"unscreened_plasma_energy_of_free_electrons_eV": 2.18, "lowest_plasmon_eV": 17.1, "interband_onset_eV": null, "reflectance_percent": {"450 nm": 65, "550 nm": 63, "633 nm": 56, "650 nm": 54}, "permittivity_at_633_nm": {"ε1": 31, "ε2": 28}, "interband_ε2": {"0.5 eV": 49, "0.75 eV": 22, "1 eV": 16, "1.25 eV": 17, "1.5 eV": 20, "2 eV": 31, "3 eV": 24, "5 eV": 7.9}, "colour_CIELAB": {"L*": 83, "a*": -4, "b*": -3, "C*": 4}, "sunlight_absorbed_by_an_opaque_piece_percent": 44, "daylight_through_a_10_nm_film_percent": 9, "absorption_of_a_small_sphere_in_water_um2_per_um3": {"400 to 700 nm": 6.9, "700 to 1350 nm": 2.6}, "mean_interband_ε2_from_800_to_2500_nm": 22}, "structure": {"origin_choice": 2, "cell": {"a": 5.756}, "sites": [["V", "4b", 0, 0, 0], ["Cr", "2a", 0.25, 0.25, 0.25], ["Co", "6d", 0.25, 0.75, 0.75], ["Ga", "4c", 0.5, 0.5, 0.5]], "relaxed_in": "r²SCAN", "starting_structure": "a calculated one, made by putting other elements into a structure from the Materials Project or the Crystallography Open Database and relaxing it with the learned potential PET-OMat"}, "ground_state": {"method": "r²SCAN", "program": "dft", "energy_above_hull_meV_per_atom": 25, "magnetic_order": "ferrimagnetic"}, "notes_on_the_results": {"notes": ["The mean ε₁ first rises through zero at 0.27 eV, but with an ε₂ of 81 that is too damped to count as a plasmon. The lowest zero that is sharp, or has little loss, is the plasmon at 17.10 eV.", "Up to 8 eV, the mean ε₂ of the transitions between bands has a local peak of 48 at 2.3 eV. It is already over 1 at 0.3 eV, the lowest energy that is looked at, so no onset is given. A clear window, in which it stays under 1 just above the plasmon, is looked for only where the plasmon lies under 5 eV.", "The absorption of a small sphere of it in water has no strong, clear peak between 0.5 and 5 eV, but rises to 68 μm² per μm³ by 5 eV. The sphere's plasmon needs ε₁ near −3.5 and a small ε₂."]}, "run_times": {"this_property": ["r²SCAN single point with independent-particle optics (16 atoms, 500 k-points, 241 bands, k·p interpolation between the k-points, spin-polarised): 77 s on 16 vCPUs (AMD EPYC)."]}}